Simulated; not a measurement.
{"formula": "K2AgSb", "space_group": "Cmcm", "property": "point defect", "of": {"defect": "Sn on Sb's site"}, "method": {"name": "HSE06 supercell at one k-point, with the atoms held where r²SCAN+rVV10 left them after a search in PBEsol, and corrected for its size", "program": "VASP 6.6.1, with our DFT code for the band gap and the permittivities, and pydefect 0.10.1 for the correction", "known_error": "Only two deep acceptors' levels were checked, which were 0.06 and 0.13 eV deeper than measured; it binds localised holes less deeply than our study in r²SCAN, by up to 2 eV in the widest gaps."}, "notes": ["Charges from +1 to −1 were calculated, in a supercell of 48 atoms whose images lie 10.4 Å apart. There, at one mean-value k-point, away from Γ, VASP relaxed nine defect structures with PBEsol, and then, with r²SCAN+rVV10, the best at each charge that the defect held. A relaxation stops, often at its first step in the second functional, once it is predicted to gain under 4 meV more in the first or 8 meV in the second, and that gain is counted. One that runs out of steps may have up to 50 meV left. The size correction (after Kumagai and Oba) uses a static permittivity of 7.6 to 12.8 by axis.", "Each charge's spin was chosen at a k-point that splits degenerate levels, and in PBEsol unless another came close there, so a higher one may be the true one. Only the nearest neighbours are listed, so longer bonds may be left out.", "The remaining notes are on the crystal's structure and ground state.", "The gap in r²SCAN+rVV10 is typically 20 to 30% too narrow, by our tests."], "structure": {"cell": {"a": 10.384, "b": 8.283, "c": 6.199}, "sites": [["K", "8g", 0.1719, 0.3526, 0.25], ["Ag", "4a", 0, 0, 0], ["Sb", "4c", 0, 0.7338, 0.25]], "relaxed_in": "r²SCAN+rVV10", "starting_structure": "a measured one from the Crystallography Open Database"}, "values": {"host_band_gap_eV": 1.7, "stable_charges": [1, 0, -1], "transition_levels": [{"charges": "+1/0", "above_valence_band_eV": 0.17, "below_conduction_band_eV": 1.53}, {"charges": "0/-1", "above_valence_band_eV": 1.01, "below_conduction_band_eV": 0.68}]}, "ground_state": {"method": "r²SCAN+rVV10", "program": "our DFT code", "energy_above_hull_meV_per_atom": 0, "magnetic_order": "none"}, "notes_on_the_results": {"notes": ["VASP then ran HSE06 on four of the defect's structures and on the perfect cell, with the atoms held. Those are the states that were stable in r²SCAN or might become so, and the hybrid hasn't tested any other charge. The valence-band top is the perfect cell's highest level, moved by r²SCAN's step from its k-point to the true top, and the gap of 1.7 eV is HSE06's by our DFT code. These values leave out spin–orbit coupling, which narrows the ground state's gap by 0.03 eV.", "As the Fermi level rises through the gap, the defect's charge goes from +1 to 0, then −1. (+1/0) lies 0.17 eV above the valence-band top and 1.53 eV below the conduction-band bottom. (0/−1) lies 1.01 eV above the valence-band top and 0.68 eV below the conduction-band bottom.", "Counting from the valence-band top, the study from r²SCAN+rVV10's energies, in the same gap, has (+1/0) unsettled at 0.13 eV; (0/−1) at 1.03 eV. That study's energy at a charge of 0 isn't plain r²SCAN's, whose self-interaction tends to spread a carrier. The trapped hole's energy is taken from its orbital, as calculated in the same structure without that carrier.", "At a charge of −1, it has 2 Ag at 2.69 Å and 8 K at 3.54 to 3.63 Å, where Sb had 2 Ag at 2.70 Å and 8 K at 3.55 to 3.65 Å. At a charge of 0, with one unpaired electron and 56% of the atoms' spin on one Sn, it has 2 Ag at 2.70 Å and 8 K at 3.54 to 3.70 Å, where Sb had 2 Ag at 2.70 Å and 8 K at 3.55 to 3.65 Å. At a charge of +1, with two unpaired electrons and 53% of the atoms' spin on one Sn, it has 2 Ag at 2.74 Å and 8 K at 3.59 to 3.73 Å, where Sb had 2 Ag at 2.70 Å and 8 K at 3.55 to 3.65 Å.", "With self-interaction taken out, the study in r²SCAN traps a hole 1.03 eV from the valence-band top, at a charge of 0. Methods can differ by half an eV or more on such a carrier, even on one structure.", "The remaining notes are on the crystal's structure and ground state.", "The crystal's relaxation began in space group C222_1 with 8 atoms in the primitive cell, and ended within 0.03 Å of the higher symmetry of space group Cmcm."]}, "run_times": {"this_property": ["Our DFT code, r²SCAN single point, 2 runs (8 atoms): 9 s (36 k-points) and 12 s (144 k-points) on 4 vCPUs (AMD EPYC).", "Our DFT code, r²SCAN single point with band energies, 2 runs (8 atoms, 36 k-points): 9 s (bands at 32 k-points) and 15 s (bands at 67 k-points) on 4 vCPUs (AMD EPYC).", "Our DFT code, HSE06 single point with band energies (8 atoms, 64 k-points, bands at 2 k-points): 79 s on 16 vCPUs (AMD EPYC).", "Our DFT code, r²SCAN single point with band energies (8 atoms, 105 k-points, bands at 4 k-points): 13 s on 4 vCPUs (AMD EPYC).", "Our DFT code, r²SCAN DFPT Γ-point phonons, permittivity and Born charges with their ground state (8 atoms, 72 k-points, 252-point k-mesh for the density and further k-points of its own for the field's response): 79 s on 16 vCPUs (AMD EPYC).", "pydefect, finite-size charge corrections, 17 runs: 2 to 4 s each on 4 vCPUs (AMD EPYC), summing to 40 s.", "Its runs, timed or not, include those on the perfect crystal, and the semilocal search for the defect's structures."]}}